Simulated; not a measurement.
{"formula": "Ti2GaN", "space_group": "P6_3/mmc", "property": "relaxed structure and ground state", "method": {"name": "PBEsol", "program": "dft", "in_general": "The crystal is relaxed with density functional theory in a plane-wave PAW code, using PBEsol, a GGA functional, with spin. DFT starts from a learned potential's guess (PET-MAD or PET-OMat) where that lies near the starting structure, and from the starting structure too where the guess goes far. A few collinear magnetic orders are tried wherever a moment survives, and the relaxation keeps the starting symmetry unless such an order lowers it. All this is at 0 K, for perfectly ordered crystals, without zero-point energy, spin–orbit coupling, a Hubbard U or long-range dispersion forces."}, "values": {"volume_Å3_per_atom": 12.66, "density_g_per_cm3": 5.88, "formation_energy_eV_per_atom": -1.339, "band_gap_eV": 0.0, "magnetic_order": "none"}, "structure": {"cell": {"a": 2.979, "c": 13.183}, "sites": [["Ti", "4f", "1/3", "2/3", 0.5865], ["Ga", "2c", "1/3", "2/3", 0.25], ["N", "2a", 0, 0, 0]], "relaxed_in": "PBEsol", "starting_structure": "a calculated one from the Materials Project", "before_relaxation": {"space_group": "P6_3/mmc", "cell": {"a": 3.001, "c": 13.27}, "sites": [["Ti", "4f", "1/3", "2/3", 0.5872], ["Ga", "2c", "1/3", "2/3", 0.25], ["N", "2a", 0, 0, 0]]}}, "notes_on_the_results": {"notes": ["Relaxed Ti₂GaN: space group P6_3/mmc, 8 atoms in the primitive cell, 12.66 Å³ per atom, 5.88 g/cm³", "Neighbours: Ti has 3 N at 2.06 Å, 3 Ga at 2.76 Å and 9 Ti (3 at 2.86 and 6 at 2.98 Å). Ga has 6 Ti at 2.76 Å and 6 Ga at 2.98 Å [anticuboctahedron]. N has 6 Ti at 2.06 Å [NTi₆ octahedron].", "Formation energy: −1.339 eV per atom, from ω-Ti (space group P6/mmm; PBEsol puts this form 14 meV per atom lower than hcp Ti), α-Ga (space group Cmce) and N₂ molecules.", "Magnetism: no moments. No lower state came from starting with parallel spins.", "Band gap (PBEsol): none, so it is a metal. The density of states at the Fermi level, averaged over about 0.1 eV, is 0.41 per eV per atom."]}, "run_times": {"this_calculation": ["PBEsol single point, 5 runs (8 atoms): from 4 s (432 k-points, light settings) to 7 s (1,156 k-points) on 4 vCPUs (AMD EPYC), summing to 27 s.", "PBEsol relaxation (8 atoms, 432 k-points, 5 steps): 10 s on 4 vCPUs (AMD EPYC).", "PBEsol single point with band energies (8 atoms, 507 k-points, bands at 174 k-points): 8 s on 4 vCPUs (AMD EPYC).", "Together these used 3.0 vCPU-minutes."]}}